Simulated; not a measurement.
{"formula": "Na7Co2O6", "space_group": "C2/c", "property": "the paramagnet's gap, local moment and mass enhancement, from its frontier d bands alone", "method": {"name": "DMFT on the frontier bands, starting from the crystal as relaxed in r²SCAN", "program": "w2dynamics 1.1.5; Quantum ESPRESSO 7.5; our DFT code; TRIQS 4.0.2", "settings": {"bands": "r2scan", "kelvin": 600}, "run_in": "r²SCAN+DMFT on the frontier bands at 600 K", "in_general": "Dynamical mean-field theory, by quantum Monte Carlo without magnetic order, on only the r²SCAN d bands at the Fermi level, which must stand apart. U and J come from the constrained RPA, raised by 15% (PBEsol's by 30%) where only some d orbitals count. Only density–density terms are kept. Correlations between atoms, spin–orbit coupling and other bands, which may narrow a gap, are left out. Quantum ESPRESSO gives the bands, our DFT code U and J, w2dynamics the impurity's solution, and TRIQS the lattice sums. Our own scripts choose the bands, run the loop, fit the self-energy, and derive gaps, masses and γ.", "caveats": ["The ground state's runs didn't search the filling of the open d or f shell, so a state of lower energy, perhaps with a gap, may have been missed."]}, "values": {"paramagnet's_state_by_DMFT_on_the_frontier_bands_(insulator_semimetal_bad_metal_damped_metal_or_Fermi_liquid)": null, "paramagnet's_gap_by_DMFT_on_the_frontier_bands_in_eV": null, "gap_clear_of_the_other_bands_in_DMFT_on_the_frontier_bands": null, "mass_enhancement_by_DMFT_on_the_frontier_bands": null, "electronic_heat_capacity_coefficient_γ_by_DMFT_on_the_frontier_bands_per_formula_unit_in_mJ/(mol_K²)": null, "paramagnet's_lasting_local_moment_along_one_axis_by_DMFT_on_the_frontier_bands_in_μB": null, "instantaneous_local_moment_along_one_axis_by_DMFT_on_the_frontier_bands_in_μB": null}, "structure": {"cell": {"a": 14.561, "b": 5.709, "c": 10.491, "beta": 105.27}, "sites": [["Na", "4e", 0, 0.0727, 0.25], ["Na", "8f", 0.0598, 0.362, 0.6508], ["Na", "8f", 0.1678, 0.4071, 0.4053], ["Na", "8f", 0.2251, 0.0343, 0.8069], ["Co", "8f", 0.1249, 0.1143, 0.0388], ["O", "8f", 0.0955, 0.2301, 0.8749], ["O", "8f", 0.1209, 0.2712, 0.1883], ["O", "8f", 0.1751, 0.1739, 0.5838]], "relaxed_in": "r²SCAN", "starting_structure": "a measured one from the Crystallography Open Database"}, "notes_on_the_results": {"notes": ["DMFT of the paramagnet at 600 K, by w2dynamics and TRIQS on Co's d bands alone, which in Quantum ESPRESSO's r²SCAN (with PBEsol's pseudopotentials) without spin are 1.86 eV wide and hold 6.5 electrons in five orbitals on each Co. The constrained RPA, by our DFT code, gives U = 4.6 and J = 0.41 eV. They aren't raised where all five orbitals count, so a like crystal in which fewer count is treated as more strongly correlated. Our DFT code gives the width as 1.97 eV, but the results rest on Quantum ESPRESSO's. Without spin, r²SCAN split the d orbitals of the high-spin salts Li₆MnCl₈, MnPS₃ and CoCl₂ about twice as far as PBEsol did.", "The loop did not settle: its occupations or self-energy were still changing after 48 iterations; Co didn't yet have the same d count in the atom's own problem as in the crystal. That happens close to a Mott transition or a change of spin state, and in a lightly doped Mott insulator. The state and numbers below are only those of its last iterations, and don't count as results.", "The paramagnet is an insulator, with a gap of 0.3 eV, where the bands have none. That counts these bands alone. In r²SCAN the nearest others lie 2.8 eV below the Fermi level and 1.5 eV above it, which is outside the gap if it opens evenly about that level.", "The number of electrons on each Co fluctuates by ±0.47. Electrons in each orbital, lowest level first: 2.00; 1.01; 1.00; 1.32; 1.00. The bands have 1.98, 1.96, 1.84, 0.69 and 0.04. Four of the orbitals exchange electrons with the neighbours too seldom to be sampled, and take the free ion's self-energy (Hubbard-I).", "Its moment is 3.69 μB at any instant, as a root mean square along one axis, and 3.69 μB of that lasts rather than being screened. The states peak at roughly −5.0, +0.8 and +3.1 eV from the middle of the gap. The gap is found from a self-energy that is continued from imaginary frequencies, so gaps that differ by under about 0.4 eV may differ only by noise."]}, "run_times": {"this_calculation": ["Quantum ESPRESSO, r²SCAN ground state and orbital-projected bands (30 atoms): 24 min on 16 vCPUs (Intel Xeon)."]}}